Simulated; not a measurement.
{"material": "amorphous Zn₄₂Ge₂₅In₁₇Al₁₆ oxide", "nominal_atomic_percent": {"Al": 6.63, "Ge": 10.35, "In": 7.04, "O": 58.59, "Zn": 17.39}, "how_its_cells_were_made": "The learned potential PET-MAD-S 1.6 cooled 6 melts of about 102 atoms (starting temperature 3200 to 3500 K) at 71 to 220 K/ps, with its pressure corrected to DFT's, to 45% of their starting temperature, and then to 300 K in a few ps. VASP, in r²SCAN+rVV10 without spin, then relaxed each glass's atoms and volume at 0 K. Springs kept the hot anions from pairing. So fast a quench leaves more disorder than a real glass has, and the composition may really crystallise or unmix.", "cell": "Number 4 of 6. One cell's values scatter about the glass's.", "atoms_in_the_cell": {"Al": 7, "Ge": 11, "In": 7, "O": 61, "Zn": 18}, "structure": {"method": "A learned potential's quench, last relaxed in r²SCAN+rVV10 by our DFT code.", "cubic_cell_side_angstrom": 10.767, "positions_angstrom": {"Al": [[7.41, 7.87, 1.22], [8.85, 6.04, 8.01], [9.94, 8.76, 7.18], [10.46, 5.88, 4.37], [10.32, 8.93, 4.23], [1.76, 3.9, 3.13], [2.28, 5.6, 5.53]], "Ge": [[7.79, 4.11, 4.11], [2.83, 8.21, 4.16], [7.91, 0.25, 4.27], [3.25, 5.3, 8.58], [3.08, 1.21, 2.99], [8.59, 5.09, 0.82], [2.44, 10.5, 9.13], [8.14, 0.26, 0.99], [3.44, 5.44, 0.95], [0.21, 4.42, 9.44], [6.39, 4.15, 7.01]], "In": [[10.69, 1.08, 8.37], [2.68, 2.55, 10.76], [0.14, 1.23, 4.48], [5.37, 6.79, 3.54], [5.2, 8.62, 9.63], [0.6, 10.44, 1.37], [9.71, 8.43, 9.96]], "O": [[9.6, 7.34, 3.97], [9.46, 4.48, 4.78], [6.52, 0.38, 5.34], [0.17, 9.3, 5.87], [10.34, 10.36, 3.16], [8.55, 9.51, 4.86], [8.35, 9.31, 0.59], [7.07, 5.73, 4.19], [2.83, 6.22, 7.09], [8.87, 7.39, 6.89], [3.33, 6.49, 4.42], [9.31, 9.92, 8.39], [6.39, 3.05, 3.68], [2.23, 4.19, 1.31], [0.89, 2.78, 9.54], [4.07, 8.5, 3.03], [0.63, 2.55, 2.93], [7.55, 3.45, 5.93], [8.49, 3.99, 2.29], [4.04, 4.79, 10.17], [8.76, 1.87, 8.26], [3.11, 8.91, 9.29], [7.2, 5.42, 7.95], [3.06, 8.85, 5.8], [2.36, 0.83, 1.42], [0.77, 6.44, 5.65], [7.33, 4.37, 10.6], [0.45, 8.43, 0.63], [10.12, 4.32, 0.26], [7.21, 1.02, 10.45], [2.66, 6.97, 0.84], [4.64, 2.53, 0.69], [1.79, 0.17, 7.58], [6.42, 7.31, 10.66], [9.96, 4.59, 7.99], [4.8, 5.36, 2.05], [3.03, 3.62, 8.05], [5.33, 9.84, 0.52], [6.68, 8.23, 2.73], [2.08, 0.48, 4.26], [0.3, 2.09, 6.45], [7.33, 0.28, 2.55], [3.35, 2.92, 3.22], [4.99, 4.79, 6.27], [6.1, 9.86, 8.14], [6.07, 2.95, 8.28], [1.56, 5.6, 9.4], [0.46, 8.14, 8.36], [3.91, 1.64, 6.18], [5.94, 7.79, 5.53], [4.67, 0.6, 3.28], [8.65, 6.66, 1.46], [0.78, 5.45, 3.02], [9.69, 1.05, 0.89], [4.68, 6.61, 8.65], [9.19, 6.5, 9.64], [0.94, 0.02, 10.01], [1.25, 8.4, 3.45], [1.91, 4.03, 4.97], [3.63, 1.01, 9.47], [8.89, 1.68, 4.45]], "Zn": [[9.92, 2.79, 1.81], [6.1, 5.64, 9.74], [5.31, 1.84, 4.8], [5.21, 0.86, 0.18], [4.38, 2.13, 8.0], [2.9, 10.76, 5.97], [7.61, 2.8, 9.54], [2.22, 2.79, 6.4], [1.72, 7.63, 9.95], [0.96, 7.05, 1.97], [7.62, 0.23, 8.47], [5.43, 9.77, 2.46], [7.9, 7.45, 4.96], [1.58, 7.92, 6.79], [6.1, 9.52, 6.26], [9.44, 3.21, 6.47], [4.92, 6.71, 6.69], [5.17, 3.4, 2.28]]}}, "density": {"method": "The volume that VASP's r²SCAN+rVV10 gave after the learned potential's quench.", "known_error": "It was 4% from the measured density (root mean square) in 45 oxide glasses and dense films.", "g_per_cm3": 5.25}, "thermal_conductivity": {"method": "Calculated by the harmonic theory of Allen and Feldman, in r²SCAN+rVV10 without spin, by our plane-wave PAW DFT code. That relaxed the cell's atoms again at its volume, to 0.003 eV/Å, and found its force constants by perturbation theory, at 500 eV and Γ. They were interpolated to 4×4×4 wavevectors, with the long-ranged forces of the Born charges. A mode's diffusivity sums its couplings to the others by the heat flux, and we gave that sum's delta function a Gaussian's standard deviation of 1 meV, which is four spacings of the lower half of the modes. The modes have Bose–Einstein statistics, and the structure is frozen at every temperature. Anharmonicity, the long free paths of sound waves, any electrons' heat and a film's interfaces are left out.", "known_error": "It usually reads low, and it failed its check on films. For about 55 bulk oxide glasses at room temperature, it gave a median 0.8 of the measured value, and 0.65 to 1.1 for eight in ten. About a quarter of those were measured as diffusivities, which we multiplied by our own heat capacities. For 19 oxide and nitride films the median was 0.8 too, but that range was 0.5 to 1.6, and it predicted the changes between one laboratory's films no better than assuming none. In–Zn and In–Ga–Zn oxides read 0.45 to 0.75, and no oxide of Hf or Zr could be checked. Other temperatures are nearly unchecked, and the cold values can be much lower still, as Si₃N₄'s was at 100 K.", "at_300_k_w_per_m_k": 0.77, "along_x_y_and_z_at_300_k_w_per_m_k": [0.776, 0.763, 0.769], "by_temperature_w_per_m_k": {"100 K": 0.443, "150 K": 0.579, "200 K": 0.667, "250 K": 0.727, "300 K": 0.77, "400 K": 0.823, "500 K": 0.852, "600 K": 0.87}}, "dielectric_response": {"method": "Perturbation theory in r²SCAN+rVV10 by our DFT code, on a shifted 2×2×2 mesh, with the ions' part from the harmonic modes at Γ. One soft mode can dominate that part in a cell.", "known_error": "These weren't themselves checked against measurements. In 356 oxide cells both constants were a median 2% above those of a method in VASP, whose static constant erred by about 25% against measured oxides. That one was 1.6 to 1.8 times too high for five of nine films with much La or Zr, and only 0.4 to 0.6 of the four highest measured constants, those of Nb₂O₅, SrTa₂O₆, LaLuO₃ and a bismuth borate.", "electronic_dielectric_constant": 3.7, "static_dielectric_constant": 12.0, "mean_born_charges_e": {"Al": 2.78, "Ge": 3.41, "In": 3.24, "O": -1.94, "Zn": 2.16}}, "notes_on_the_results": {"remarks": ["1 of the 6 melts showed Bragg peaks at first, and ended amorphous only when cooled again, faster."]}, "run_times": ["r²SCAN+rVV10 relaxation, perturbation theory with a field and Allen–Feldman sums in our DFT code (104 atoms): 615 s on 16 vCPUs (AMD EPYC)."]}